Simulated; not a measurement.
{"formula": "CsCu2I3", "space_group": "Cmcm", "property": "a calculation that gave no result", "of": "the paramagnet's gap, local moments and mass enhancement, from its d electrons' repulsion", "method": {"name": "DFT+DMFT, starting from the crystal as relaxed in r²SCAN+rVV10", "program": "Quantum ESPRESSO 7.5", "settings": {"double_counting": "following", "bands": "pbesol", "kelvin": 600, "anion_u": true}, "in_general": "Dynamical mean-field theory solves open d shells' density–density repulsion by quantum Monte Carlo, without magnetic order, spin–orbit coupling or correlations between atoms. It starts from DFT, with a fixed U lowering anions' p levels. U is from linear response (±0.5 eV), and J 70% of the atom's. Gaps are mostly within 1 eV of measurement (Fe₂O₃'s is nearly doubled), γ within about threefold. Some Mott insulators stay metallic. This calculation starts from PBEsol's bands. In our tests its gaps on r²SCAN's and PBEsol's bands differed by up to about 0.8 eV, either way. On r²SCAN's its γ was lower in 9 of 10 metals, typically by 15%, and so further below measurement in 8. On r²SCAN's bands over a third of the high-spin oxides of Mn, Fe and Co didn't settle, and so got no values. On PBEsol's, the fluoride MnF₂'s gap is 2 to 4 eV too narrow. Quantum ESPRESSO gives the bands and U. TRIQS gives the orbitals and lattice sums, and w2dynamics the Monte Carlo, which TRIQS repeats. Our own scripts run the loop, fit the self-energy, and derive gaps, masses and γ."}, "notes": ["Its times may leave out other runs that it had begun."], "structure": {"cell": {"a": 10.077, "b": 13.066, "c": 6.178}, "sites": [["Cs", "4c", 0, 0.1625, 0.25], ["Cu", "8e", 0.3709, 0, 0], ["I", "4c", 0, 0.63, 0.25], ["I", "8g", 0.2219, 0.8846, 0.25]], "relaxed_in": "r²SCAN+rVV10", "starting_structure": "a measured one from the Crystallography Open Database"}, "notes_on_the_results": {"notes": ["In PBEsol without spin, the d shell of Cu has under 0.25 states in the nearest 1.5 eV of the filled bands or of the empty ones. That is this method's cut-off, so it finds no open shell to correlate."]}, "run_times": {"this_calculation": ["Quantum ESPRESSO, PBEsol ground state with its orbital projections (12 atoms): 36 s on 16 vCPUs (Intel Xeon)."]}}